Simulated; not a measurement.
{"formula": "Li8TaNb7O24", "space_group": "R3", "property": "point defect", "of": {"defect": "Ta on Nb's site", "site": ["Nb", "9b", 0.0021, 0.5017, 0.281]}, "method": {"name": "HSE06 supercell at one k-point, with the atoms relaxed from where r²SCAN left them after a search in PBEsol, and corrected for its size, with r²SCAN's changes of energy in a larger supercell of 160 atoms", "program": "VASP 6.6.1, with our DFT code for the band gap and the permittivities, and pydefect 0.10.1 for the correction", "known_error": "This sort of defect wasn't checked systematically, but donors' levels deeper than 0.1 eV were 0.3 eV from measured ones on average, and anion vacancies' 0.5 eV; those tests had no larger supercell and no relaxation in the hybrid."}, "notes": ["Where Ta has a partly filled d or f shell, its levels are less sure, since its starting structures and spins are r²SCAN's, and a hybrid too can misplace such a shell.", "But for a few atoms, the crystal's cell is nearly 4 copies of a smaller one. The smaller cell's bands and phonon branches are folded into this one's zone, so a gap may be direct, or a state or mode lie at Γ, only by that folding.", "The remaining notes are on the crystal's structure and ground state.", "In a wide-gap oxide of Ti, V, Nb, Ta, Mo or W, the gap in r²SCAN is typically 0 to 15% below the measured edge of absorption, by our tests."], "caution": "Some of these results are doubtful; see the notes after them.", "structure": {"cell": {"a": 10.274, "c": 13.874}, "sites": [["Li", "3a", 0, 0, 0], ["Li", "3a", 0, 0, 0.4978], ["Li", "9b", 0.0001, 0.4999, 0.4984], ["Li", "9b", 0.1666, 0.8326, 0.3323], ["Ta", "3a", 0, 0, 0.7836], ["Nb", "3a", 0, 0, 0.2802], ["Nb", "9b", 0.0021, 0.5017, 0.281], ["Nb", "9b", 0.1666, 0.8334, 0.1135], ["O", "9b", 0.0222, 0.1717, 0.2171], ["O", "9b", 0.022, 0.3508, 0.7168], ["O", "9b", 0.0225, 0.6721, 0.2174], ["O", "9b", 0.0237, 0.8515, 0.7173], ["O", "9b", 0.1494, 0.4777, 0.217], ["O", "9b", 0.1497, 0.6719, 0.7173], ["O", "9b", 0.1616, 0.0185, 0.8834], ["O", "9b", 0.1615, 0.1445, 0.3839]], "relaxed_in": "r²SCAN", "starting_structure": "an ordered model of a disordered alloy, made by putting other elements into a structure from the Materials Project or the Crystallography Open Database and relaxing it with the learned potential PET-OMat"}, "values": {"host_band_gap_eV": 5.13, "stable_charges": [4, 0], "further_charges_may_be_stable": true, "transition_levels": [{"charges": "+4/0", "above_valence_band_eV": 0.98, "below_conduction_band_eV": 4.14}]}, "ground_state": {"method": "r²SCAN", "program": "our DFT code", "energy_above_hull_meV_per_atom": 0, "magnetic_order": "none"}, "notes_on_the_results": {"notes": ["Charges from +4 to −2 were calculated, in a supercell of 80 atoms whose images lie 10.3 Å apart. There, at one mean-value k-point, away from Γ, VASP relaxed 146 defect structures with PBEsol, and then, with r²SCAN, the best at each charge that the defect held. A relaxation stops, often at its first step in the second functional, once it is predicted to gain under 4 meV more in the first or 8 meV in the second, and that gain is counted. One that runs out of steps may have up to 50 meV left. The size correction (after Kumagai and Oba) uses a static permittivity of 25 to 40 by axis. Each of three sites of Nb had its own search through the charges. The numbers here are for the site Nb2, on which the defect costs least in r²SCAN, to within 0.1 eV, in mid-gap.", "VASP then relaxed the perfect cell and six of the defect's structures in HSE06, on the same lattice. The perfect cell's atoms moved by up to 0.03 Å, which gained 0.15 eV, and the defect's structures were given the same moves beforehand. The valence-band top is the perfect cell's highest level, moved by r²SCAN's step from its k-point to the true top. The gap of 5.13 eV is HSE06's by our DFT code on r²SCAN's structure, plus the 0.09 eV by which relaxing widened it at the cell's k-point. These values leave out spin–orbit coupling, which narrows the ground state's gap by 0.05 eV.", "The study in r²SCAN has these doubts. At a charge of −1, but for the move of the conduction-band bottom to HSE06's, electrons are bound hardly more deeply than in the perfect crystal, if at all, and may lie on the host. So that charge isn't counted. Whether a charge more negative than 0 is stable isn't known, since that turns on an energy that this method can't give. The hybrid started only from its structures, so a level beside a charge of −1 isn't settled here either.", "A carrier is widely spread in the hybrid. In so small a cell its exchange with itself and the size correction then make its level too deep, so that isn't settled.", "A charge of −1 isn't counted, since its last carriers are probably the band's own, which only so small a cell holds near the defect.", "With r²SCAN, VASP also relaxed the states that are stable or nearly so in a larger supercell, of 160 atoms whose images lie 12.7 Å apart, and corrected them likewise. That changed their energies by +0.24 eV at +4, +0.24 eV at +3, +0.14 eV at +2, +0.05 eV at +1, 0.00 eV at 0 and +0.08 eV at −1. HSE06 wasn't run in that cell, and its energies at those charges are given the same changes.", "As the Fermi level rises through the gap, the defect's charge seems to go from +4 to 0, then −1. (+4/0) lies 0.98 eV above the valence-band top and 4.14 eV below the conduction-band bottom. It takes more than one electron at once (negative U), and there the charge +3 lies 0.23 eV higher, +2 lies 0.15 eV higher and +1 lies 0.36 eV higher. (0/−1) isn't settled, and came out 4.62 eV above the valence-band top and 0.50 eV below the conduction-band bottom.", "Counting from the valence-band top, the study from r²SCAN's energies, in HSE06's gap of 5.04 eV on r²SCAN's structure, has (+4/0) at 0.87 eV; (0/−1) at 4.87 eV. Not all of that study's levels are settled.", "At a charge of 0, it has 6 O at 1.89 to 2.10 Å, where Nb had 6 O at 1.86 to 2.13 Å. At a charge of −1, with one unpaired electron and 85% of the atoms' spin on eight Nb, it has 6 O at 1.89 to 2.10 Å, where Nb had 6 O at 1.86 to 2.13 Å. At a charge of +4, it has 5 O at 1.83 to 2.20 Å, where Nb had 6 O at 1.86 to 2.13 Å (of which 1 O is now 2.42 Å away), and lies 0.4 Å off the site, and one O atom has moved 1.5 Å off its site.", "At a charge of +2 it can rearrange, but the best such structure that was found misses being stable by 0.15 eV where it comes nearest: it has 6 O at 1.85 to 2.12 Å, where Nb had 6 O at 1.86 to 2.13 Å, and lies 0.3 Å off the site, and one O atom has moved 1.0 Å off its site.", "The defect's own relaxation in HSE06 gained 0.05 eV at +4, 0.08 eV at +3, 0.04 eV at +2, 0.02 eV at +1, 0.01 eV at 0 and 0.01 eV at −1. At a charge of −1 a carrier has a wide orbital, which in so small a cell gains up to 0.15 eV too much by exchange with itself, so it may be bound that much less.", "The following capture's numbers are only for information, and aren't settled, since one of its two states isn't counted as stable. At a charge of +4 the defect can capture an electron from the conduction-band bottom, which frees 3.92 eV. The atoms then move, by 5.8 amu^½ Å in mass-weighted distance, and give 3.13 eV to phonons, so the emission peaks at 0.79 eV. Of that relaxation, 0.30 eV is the correction for the cell's size, mostly for the ions' polarisation beyond it. The motion and its forces are only those within the cell. By the forces that set off that motion, the phonons' mean energy is 19 meV, and so the Huang–Rhys factor is 165. That makes the band 0.57 eV wide at half its height in the cold, and 0.97 eV at 300 K. The two states' parabolas cross 0.05 eV up, which is the classical barrier to capture without light. Any error in HSE06's gap passes into these energies. This capture is at the level (+4/+3), 1.21 eV above the valence-band top and 3.92 eV below the conduction-band bottom. That isn't among the levels above, since the state at a charge of +3 misses being stable by 0.23 eV where it comes nearest. In that state, with one unpaired electron and 90% of the atoms' spin on two O, it has 6 O at 1.83 to 2.22 Å, where Nb had 6 O at 1.86 to 2.13 Å, and lies 0.4 Å off the site, and one O atom has moved 1.2 Å off its site.", "The levels on the other sites are only for information, and are from r²SCAN's energies in the first supercell, counted from HSE06's valence-band top. On Nb3 it costs 0.01 eV more in mid-gap, and has (+4/0) at 0.94 eV; (0/−1) at 4.80 eV. On Nb1 it costs 0.01 eV more in mid-gap, and has (+3/0) at 0.92 eV.", "An electron that might trap itself beside it wasn't sought. This Ta has no valence electron left to give once the defect's charge is 0, so at +4 the further holes are on the host's atoms, some of which may have formed a new bond. Only the nearest neighbours are listed, so longer bonds may be left out. An element's sites are numbered in the order in which the structure lists them.", "In the study in r²SCAN, the last hole at a charge of +4 is bound hardly more deeply, if at all, than one that traps itself in the perfect crystal, which gains 0.76 eV with its self-interaction avoided. So it may belong or pass to the host, and that charge may not be stable. In such a compound of Nb and Ta, HSE06's gap may be too wide as well as too narrow, and the levels' depths err with it."]}, "run_times": {"this_property": ["Our DFT code, HSE06 single point with band energies (40 atoms, 3×3×3 k-mesh, bands at 6 k-points): 4.4 min on 16 vCPUs (AMD EPYC).", "Our DFT code, r²SCAN single point with band energies (40 atoms, 54 k-points, bands at 4 k-points): 17 s on 16 vCPUs (AMD EPYC).", "Our DFT code, r²SCAN DFPT Γ-point phonons, permittivity and Born charges with their ground state (40 atoms, 3×3×3 k-mesh, further k-points of its own for the field's response): 2.0 min on 16 vCPUs (AMD EPYC).", "pydefect, finite-size charge corrections, 179 runs: 1 to 4 s each on 4 vCPUs, summing to 7.0 min.", "Its runs, timed or not, include those on the perfect crystal, and the semilocal search for the defect's structures."]}}